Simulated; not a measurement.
{"formula": "Tl3VSe4", "space_group": "I-43m", "property": "phonon spectrum", "method": {"name": "harmonic phonons by finite displacements in r²SCAN+rVV10", "program": "The DFT code for the forces and phonopy 4.13 for the interpolation, with our own scripts for the force constants and sums", "known_error": "In our tests of r²SCAN on insulators without moments, the highest optical frequency at Γ, without any longitudinal shift, was typically 1.3% from the measured one (91 crystals) and the entropy at 298 K 1.2% (62), with nine in ten within about 6 and 4%, but one soft polar mode was 30% too low."}, "notes": ["The force constants are from frozen waves at 3 distinct wavevectors, on a superlattice that is at least 13 Å across.", "The LO–TO splitting is from Born charges and ε∞ found by perturbation theory with r²SCAN.", "The optical frequencies at Γ are without the shift of the longitudinal modes.", "The sums over the modes are given whether or not the crystal survives to each temperature, and leave out anharmonicity and thermal expansion.", "An instability between the calculated wavevectors could be missed, as could a weak one to a uniform strain.", "The Debye temperature is that of a Debye spectrum with the same mean frequency, and can lie far from the usual one, which rests on the sound waves.", "The dispersion's lines are in the reciprocal axes of the conventional cell, and run from Γ up to the wave that doubles the primitive cell. A point with * is interpolated, which is least sure for the lowest branches, and can make a real mode imaginary. At ζ = 0 the longitudinal modes have their shift for that direction.", "The vibrations are calculated without spin–orbit coupling, which can shift them with such heavy atoms.", "The remaining notes are on the crystal's structure and ground state.", "The gap in r²SCAN+rVV10 is typically 20 to 30% too narrow, by our tests."], "structure": {"cell": {"a": 7.729}, "sites": [["Tl", "6b", 0, 0.5, 0.5], ["V", "2a", 0, 0, 0], ["Se", "8c", 0.1703, 0.1703, 0.1703]], "relaxed_in": "r²SCAN+rVV10", "starting_structure": "a calculated one from the Materials Project"}, "values": {"has_imaginary_modes": false, "highest_frequency_cm-1": 381, "optical_frequencies_at_gamma_cm-1": [31, 31, 31, 35, 35, 35, 66, 66, 66, 92, 92, 92, 100, 100, 119, 119, 119, 236, 376, 376, 376], "highest_longitudinal_frequency_at_gamma_cm-1": 381, "frequencies_at_zone_boundary_cm-1": {"H": [9, 9, 9, 31, 31, 31, 53, 53, 53, 80, 80, 80, 92, 92, 92, 112, 112, 117, 117, 117, 235, 379, 379, 379], "N": [15, 22, 23, 28, 34, 39, 39, 46, 64, 65, 74, 87, 93, 94, 94, 106, 107, 114, 117, 120, 236, 374, 377, 378]}, "dispersion_cm-1": {"(ζ, 0, 0)": {"ζ = 0": [0, 0, 0, 31, 31, 31, 35, 35, 35, 66, 66, 92, 92, 92, 99, 99, 101, 119, 119, 119, 236, 376, 376, 381], "ζ = 1/4*": [9, 9, 26, 27, 27, 30, 40, 40, 41, 68, 68, 91, 92, 93, 93, 101, 106, 118, 119, 119, 237, 377, 377, 380], "ζ = 1/2*": [10, 10, 25, 28, 28, 35, 47, 47, 56, 72, 72, 81, 93, 94, 94, 105, 110, 117, 117, 117, 237, 377, 377, 378], "ζ = 3/4*": [9, 9, 16, 30, 30, 35, 51, 51, 55, 77, 77, 79, 93, 94, 94, 110, 111, 116, 116, 117, 236, 378, 378, 378], "ζ = 1": [9, 9, 9, 31, 31, 31, 53, 53, 53, 80, 80, 80, 92, 92, 92, 112, 112, 117, 117, 117, 235, 379, 379, 379]}, "(ζ, ζ, 0)": {"ζ = 0": [0, 0, 0, 31, 31, 31, 35, 35, 35, 66, 66, 92, 92, 92, 99, 99, 101, 119, 119, 119, 236, 376, 376, 381], "ζ = 1/8*": [7, 12, 18, 28, 29, 30, 37, 38, 38, 65, 67, 92, 92, 92, 97, 101, 102, 118, 119, 119, 236, 376, 376, 381], "ζ = 1/4*": [11, 20, 24, 29, 29, 30, 42, 42, 48, 64, 69, 93, 93, 93, 93, 103, 104, 116, 119, 120, 237, 375, 377, 380], "ζ = 3/8*": [14, 22, 24, 29, 33, 34, 42, 45, 60, 65, 72, 89, 93, 94, 94, 106, 106, 114, 118, 120, 236, 374, 377, 379], "ζ = 1/2": [15, 22, 23, 28, 34, 39, 39, 46, 64, 65, 74, 87, 93, 94, 94, 106, 107, 114, 117, 120, 236, 374, 377, 378]}, "(ζ, ζ, ζ)": {"ζ = 0": [0, 0, 0, 31, 31, 31, 35, 35, 35, 66, 66, 92, 92, 92, 99, 99, 101, 119, 119, 119, 236, 376, 376, 381], "ζ = 1/4*": [19, 19, 29, 30, 30, 30, 43, 43, 53, 67, 67, 93, 93, 93, 93, 104, 104, 117, 119, 119, 236, 376, 376, 379], "ζ = 1/2*": [22, 22, 22, 40, 40, 40, 40, 40, 74, 74, 74, 74, 94, 94, 94, 107, 107, 119, 119, 119, 233, 376, 376, 376], "ζ = 3/4*": [13, 19, 19, 33, 33, 37, 47, 47, 59, 73, 79, 79, 94, 94, 94, 108, 108, 117, 117, 118, 236, 376, 378, 378], "ζ = 1": [9, 9, 9, 31, 31, 31, 53, 53, 53, 80, 80, 80, 92, 92, 92, 112, 112, 117, 117, 117, 235, 379, 379, 379]}}, "density_of_states": {"bin_width_cm-1": 20, "percent_of_modes": [7, 18, 11, 10, 16, 21, 0, 0, 0, 0, 0, 4, 0, 0, 0, 0, 0, 0, 12, 0]}, "mean_frequency_cm-1": 114, "mean_frequency_by_element_cm-1": {"Tl": 41, "V": 307, "Se": 121}, "debye_temperature_of_the_mean_frequency_K": 219, "widest_gap_cm-1": 137, "branch_groups": [{"branches": 20, "range_cm-1": [0, 120], "kinetic_energy_percent": {"Se": 51, "Tl": 45}}, {"branches": 1, "range_cm-1": [233, 237], "kinetic_energy_percent": {"Se": 100}}, {"branches": 3, "range_cm-1": [374, 381], "kinetic_energy_percent": {"V": 76, "Se": 24}}], "zero_point_energy_meV_per_atom": 21.2, "vibrational_free_energy_meV_per_atom": {"50 K": 18, "100 K": 7, "200 K": -28, "298 K": -75, "600 K": -262, "1000 K": -570}, "vibrational_entropy_J_per_K_mol_atoms": {"50 K": 14.1, "100 K": 26.2, "200 K": 41.0, "298 K": 50.4, "600 K": 67.4, "1000 K": 80.0}, "isochoric_heat_capacity_J_per_K_mol_atoms": {"50 K": 14.8, "100 K": 19.7, "200 K": 22.8, "298 K": 23.9, "600 K": 24.7, "1000 K": 24.8}, "isochoric_specific_heat_at_298_K_J_per_g_K": 0.195, "mean_on_site_force_constant_N_per_m": {"Tl": 27, "V": 330, "Se": 97}, "rms_displacement_along_one_axis_at_298_K_Å": {"Tl": 0.235, "V": 0.12, "Se": 0.163}, "rms_displacement_along_one_axis_at_0_K_Å": {"Tl": 0.053, "V": 0.043, "Se": 0.051}}, "measured": ["The measured highest Raman-active phonon that isn't an LO mode is 366 cm⁻¹, at 300 K, by Raman spectroscopy (quoted by Zeng et al., Physical Review B, 2021).", "A measured frequency includes anharmonicity, which a harmonic one leaves out, and a mode that the measurement doesn't see can lie higher.", "Measured: highest zone-centre phonon 365.9 cm⁻¹ (300 K, Raman)."], "ground_state": {"method": "r²SCAN+rVV10", "program": "dft", "energy_above_hull_meV_per_atom": 0, "magnetic_order": "none"}, "notes_on_the_results": {"notes": ["The zone's boundary is listed only where a wave doubles the cell. The softest mode there has 90% of its kinetic energy on Tl and 10% on Se. Tl moves furthest."]}, "run_times": {"this_property": ["r²SCAN+rVV10 single point (8 atoms, 128 k-points): 19 s on 4 vCPUs (AMD EPYC).", "r²SCAN+rVV10 single point, 14 runs: from 16 s (8 atoms, 128 k-points) to 33 s (16 atoms, 64 k-points) on 16 vCPUs (AMD EPYC), summing to 6.2 min.", "r²SCAN DFPT permittivity and Born charges with their ground state (8 atoms, 4×4×4 k-mesh, further k-points of its own for the field's response): 50 s on 4 vCPUs (AMD EPYC).", "phonopy, phonon spectrum and thermal properties from given force constants (8 atoms): 2 s on 4 vCPUs (Intel Xeon).", "phonopy, phonon density of states from given force constants (8 atoms): 2 s on 4 vCPUs (Intel Xeon).", "phonopy, phonon dispersion from given force constants (8 atoms): 2 s on 4 vCPUs (Intel Xeon).", "Together these used 1.7 vCPU-hours."]}}